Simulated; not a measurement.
{"formula": "Ti2AlC", "space_group": "P6_3/mmc", "property": "the optical frequencies, with the atoms that move in each", "method": {"name": "lattice dynamics at Γ, starting from the crystal as relaxed in PBE+D3", "program": "our DFT code", "run_in": "PBE+D3", "as_run": ["Our DFT code calculated the vibrations at Γ by perturbation theory in PBE+D3, for the relaxed crystal."], "in_general": "The harmonic frequencies at the zone centre of the primitive cell are calculated in the ground state's own method and magnetic order, for a metal or an insulator. They leave out the longitudinal shift, anharmonicity and the rest of the zone, so they can't show that a crystal is stable. Against 15 or more crystals' measurements, r²SCAN's and HSE06's highest frequency was typically 2 or 3% off, more if soft. Our DFT code gives the force constants, or VASP the forces on displaced atoms, from which our own scripts take them. The scripts impose the crystal's symmetry and the acoustic sum rule, and find the modes."}, "notes": ["Our DFT code calculated the vibrations at Γ by perturbation theory in PBE+D3, for the relaxed crystal."], "values": {"lowest_optical_vibration_at_Γ_in_cm⁻¹": 101, "highest_vibration_at_Γ_without_the_longitudinal_shift_in_cm⁻¹": 664}, "structure": {"cell": {"a": 3.03, "c": 13.564}, "sites": [["Ti", "4f", "1/3", "2/3", 0.5844], ["Al", "2c", "1/3", "2/3", 0.25], ["C", "2a", 0, 0, 0]], "relaxed_in": "PBE+D3", "starting_structure": "a calculated one from the Materials Project"}, "notes_on_the_results": {"notes": ["Optical vibrations at Γ in cm⁻¹, each with the element that has the largest share of its kinetic energy: 101 (×2, 89% Ti), 155 (90% Ti), 155 (×2, 94% Al), 185 (×2, 80% Al), 261 (76% Al), 276 (×2, 94% Ti), 276 (×2, 100% Ti), 334 (80% Al), 370 (100% Ti), 411 (76% Ti), 610 (90% C), 617 (90% C), 664 (×2, 89% C), 664 (×2, 89% C).", "Each element's frequency in cm⁻¹, if one of its atoms moved in every primitive cell, all in step, with the other atoms held, as a root mean square over sites and directions: Ti 277, Al 220 and C 613. That leaves out the forces between an atom and its own copies, the nearest 3.0 Å away, so an atom that moved alone could be far faster. The root mean square of all the frequencies at Γ, with the three acoustic ones as zero, is 380 cm⁻¹."]}, "run_times": {"this_calculation": ["Our DFT code, PBE+D3 DFPT Γ-point phonons with their ground state (8 atoms, 1,024 k-points): 41 s on 16 vCPUs (AMD EPYC)."]}}